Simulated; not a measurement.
{"material": "amorphous SiO₂/largely crystalline HfO₂ with an oxide layer of 75% Sc and 25% C", "family": "dipole layers between amorphous silica and largely crystalline hafnia", "design": {"dopant": "Sc", "codopant": "C", "share": 25}, "added_cations_1e14_per_cm2": {"C": 1.81, "Sc": 5.44}, "method": "Learned potentials made this structure. NEP89 quenched the two films, and PET-MAD relaxed them, and then, with every mass set to 25 u, melted the middle of the stack at 5000 K, held it at 3200 K for 4.5 ps, cooled it to 1400 K in 9 ps and then to 100 K, and relaxed it. r²SCAN at 500 eV (PAW, Γ point, dipole correction) then relaxed it for up to 12 steps, towards 0.12 eV/Å. Atoms tagged 0 stayed where the potentials put them, and those tagged 2 moved as one body. The undoped stacks' and crystalline oxides' values were calculated beforehand in the DFT code, with the same PAW files. A threshold shift is the vacuum step of a blank, which is the same stack with a layer of HfO₂, less this stack's. In trials with C alone, no chain of bonds joined the silica to the hafnia in 12 of 16 cells. The shift of such a cell is that of two separate faces with the oxide between them, and not of a bonded gate stack. About half of the carbon was free CO₂.", "check_against_measurements": "This method missed its check: for six elements, differences between mean shifts were 0.32 V off, where 0.25 was allowed and predicting no change gives 0.44. That supports a large change's direction, and not its size. The other quantities are unchecked. No measured shift was compared for C. Measured with Sc alone, in other stacks: −0.05 V for a whole film of its oxide, with fixed charge taken out (Adachi et al., ECS Transactions 11(4), 157, 2007).", "limits": "There is no silicon channel, gate metal or fixed charge, and the layer was put at the interface by hand. The potentials have no explicit long-range electrostatics. PET-MAD's energies favour large dipoles more than r²SCAN's do, so it probably exaggerates differences between layers. The slab's free faces can set its gap. The melt's height is fixed by an assumed volume for each oxide, which the added thickness mostly repeats.", "note": "This is one small glass. Its step scatters from glass to glass by 0.6 to 1.2 V, depending on the layer, so only the mean of many is a prediction. A state's shares are as the DFT code divides it among the atoms, and another division would give other shares.", "zero_of_the_shifts": "The blank only adds HfO₂ to HfO₂, which should shift nothing, yet its vacuum step lies 0.26 ± 0.05 V from that of the stack with no layer, for an unknown cause. So the zero of these shifts is unsure by about that much, and those from the blank were mostly more negative than the measured ones. This layer's mean shift is negative from the blank and positive from the stack with no layer, so the calculation doesn't show which way it moves a threshold.", "threshold_shift_of_all_cells_V": {"mean": -0.112, "standard_error": 0.085, "cells": 128, "mean_from_the_stack_with_no_layer": 0.152}, "r2SCAN": {"vacuum_step_hafnia_less_silica_eV": -0.292, "slab_gap_eV": 3.664, "highest_filled_state_shares": {"O": 0.96, "Si": 0.0, "Hf": 0.04, "Sc": 0.0, "C": 0.0}, "lowest_empty_state_shares": {"O": 0.26, "Si": 0.01, "Hf": 0.13, "Sc": 0.58, "C": 0.03}, "threshold_shift_V": -1.569, "largest_force_left_eV_per_angstrom": 0.109, "dopants": {"C": {"effective_coordination_number": 2.96, "oxygen_bond_angstrom": 1.283, "share_of_its_oxygens_on_Si": 0.0, "share_of_its_oxygens_on_Hf": 0.67}, "Sc": {"effective_coordination_number": 4.83, "oxygen_bond_angstrom": 2.083, "share_of_its_oxygens_on_Si": 0.38, "share_of_its_oxygens_on_Hf": 0.62}}, "Si_O_Si_bridges": 43, "oxygens_on_one_Si": 10, "O_O_bonds": 0}, "structure_from_the_learned_potentials": {"cell_angstrom": [10.5, 10.5, 29.0], "elements": "O O O O Si O Si O O O O O Si O O Si Si Si O Si Si O O O Si O Si O O Si O O O Si O O O O O Si Si O O Si O O O O O Si Si O O O O O O Si Si O Si O O O Si Si O O Si O O Si O Hf Hf O O O O O O O O O O O O Hf O O Hf Hf O O O Hf Hf O O Hf O Hf Hf O Hf Hf Hf Hf O O Hf O Hf O O O O O O O O O O Hf O O O O Hf Hf Hf Hf O O O O Hf O Hf O O Hf O O O O O Sc O O O Sc Sc C O O Sc O O O Sc O C O Sc", "tags": "010011110010000101000110111100010010000011101100100010111111000110101101212112222211122112221222111211121121112222121111211121222112122222212111111111111111111111111", "positions_angstrom": [[7.958, 3.794, 7.708], [6.317, 8.939, 10.127], [5.118, 6.359, 5.408], [9.864, 5.05, 6.157], [2.883, 9.775, 9.594], [2.262, 3.482, 12.431], [3.351, 4.065, 11.322], [4.472, 8.381, 12.906], [9.252, 0.925, 7.86], [0.346, 1.408, 5.726], [4.747, 3.287, 11.661], [6.62, 9.999, 7.722], [1.799, 3.466, 8.67], [5.679, 4.941, 7.497], [5.818, 0.955, 5.549], [0.111, 8.124, 12.199], [1.825, 1.175, 6.404], [6.048, 8.637, 13.257], [1.164, 7.209, 6.615], [4.845, 2.131, 6.1], [5.746, 4.946, 5.864], [6.485, 3.478, 9.773], [7.295, 2.389, 12.154], [1.703, 10.051, 6.41], [0.923, 1.403, 10.441], [2.98, 8.84, 10.881], [8.172, 6.561, 12.111], [7.937, 5.04, 12.504], [5.318, 7.782, 7.738], [0.31, 5.913, 7.189], [3.46, 8.271, 6.063], [1.003, 6.904, 17.244], [8.858, 8.914, 8.888], [5.643, 9.071, 8.671], [2.389, 0.75, 10.114], [2.117, 8.838, 8.488], [7.311, 4.863, 5.399], [4.976, 3.59, 5.348], [1.847, 2.175, 7.692], [2.095, 8.552, 6.89], [9.428, 7.495, 9.524], [9.963, 9.557, 12.54], [6.741, 9.959, 12.472], [9.296, 1.217, 6.23], [9.601, 6.989, 12.804], [3.03, 3.857, 9.691], [4.357, 10.012, 8.989], [9.771, 6.56, 8.214], [8.297, 6.804, 10.486], [6.4, 3.652, 8.181], [5.002, 7.804, 6.138], [8.697, 2.614, 5.654], [0.148, 7.826, 10.565], [8.28, 0.032, 5.68], [0.049, 0.177, 9.857], [8.126, 0.374, 10.416], [3.434, 5.566, 11.895], [9.144, 10.467, 9.148], [6.636, 10.333, 10.898], [1.644, 7.844, 12.825], [6.719, 10.214, 6.085], [3.318, 1.574, 5.826], [5.481, 2.404, 7.61], [0.337, 1.624, 11.94], [2.611, 0.374, 14.617], [8.514, 4.124, 6.212], [0.709, 2.854, 9.746], [6.064, 8.851, 5.46], [6.077, 2.604, 11.086], [6.947, 7.407, 12.759], [1.253, 4.799, 7.921], [2.963, 8.788, 12.472], [6.394, 2.252, 21.828], [6.096, 2.25, 19.278], [7.858, 2.25, 23.221], [5.659, 1.072, 10.646], [10.468, 3.97, 19.92], [1.141, 5.752, 21.832], [1.141, 9.257, 21.828], [1.144, 2.255, 21.838], [9.116, 9.265, 21.631], [3.905, 7.506, 23.587], [3.484, 2.703, 17.563], [10.333, 0.555, 20.035], [6.053, 0.818, 16.794], [6.711, 3.998, 23.65], [3.868, 9.266, 21.632], [1.309, 8.84, 17.064], [3.39, 3.933, 15.244], [3.903, 4.004, 23.598], [5.281, 7.5, 22.122], [7.863, 5.749, 23.22], [2.573, 9.209, 18.566], [1.466, 7.505, 23.64], [9.119, 2.253, 21.639], [5.275, 0.502, 22.12], [4.837, 2.578, 15.96], [7.722, 3.493, 19.517], [5.249, 8.684, 17.661], [0.025, 0.505, 22.123], [4.116, 0.965, 14.928], [6.907, 7.455, 17.392], [9.44, 9.278, 19.521], [6.716, 7.5, 23.646], [7.874, 4.256, 17.564], [7.811, 3.634, 13.854], [7.863, 9.254, 23.217], [4.278, 9.27, 19.442], [7.764, 0.902, 19.205], [8.455, 4.627, 15.597], [2.613, 5.752, 23.217], [6.39, 9.252, 21.832], [2.612, 2.254, 23.226], [9.151, 4.004, 23.594], [5.103, 0.534, 19.896], [1.459, 0.502, 23.65], [4.938, 7.465, 20.004], [5.675, 6.577, 15.839], [10.461, 7.572, 19.881], [6.091, 3.256, 17.501], [9.15, 0.502, 23.596], [10.391, 8.399, 15.353], [4.0, 5.839, 17.129], [0.374, 5.727, 18.956], [6.708, 0.502, 23.646], [9.05, 5.876, 17.952], [3.901, 0.505, 23.594], [1.462, 4.006, 23.652], [0.028, 7.505, 22.119], [9.372, 2.283, 19.515], [2.5, 4.277, 17.059], [0.027, 4.002, 22.126], [8.636, 9.772, 15.638], [9.118, 5.755, 21.635], [9.155, 7.506, 23.588], [3.87, 5.75, 21.634], [2.612, 9.257, 23.216], [3.868, 2.257, 21.64], [5.275, 3.999, 22.126], [8.913, 2.4, 17.466], [6.392, 5.748, 21.835], [4.471, 5.624, 19.343], [6.407, 5.825, 18.341], [5.115, 3.904, 20.009], [7.848, 8.843, 18.438], [6.118, 3.289, 14.685], [3.586, 6.597, 15.091], [2.678, 5.256, 13.724], [8.448, 7.546, 15.893], [0.807, 4.84, 14.453], [2.667, 9.638, 15.725], [0.767, 2.836, 13.632], [10.158, 5.795, 15.889], [9.156, 8.62, 15.616], [0.544, 4.409, 17.223], [2.636, 10.234, 13.13], [8.029, 0.54, 17.202], [1.477, 1.457, 14.82], [9.276, 2.25, 13.908], [2.496, 5.254, 18.976], [4.916, 9.859, 16.03], [6.11, 9.014, 14.807], [4.448, 6.344, 15.981], [10.272, 9.805, 17.762], [9.065, 0.808, 12.495]]}, "structure_after_r2SCAN": {"cell_angstrom": [10.5, 10.5, 29.0], "elements": "O O O O Si O Si O O O O O Si O O Si Si Si O Si Si O O O Si O Si O O Si O O O Si O O O O O Si Si O O Si O O O O O Si Si O O O O O O Si Si O Si O O O Si Si O O Si O O Si O Hf Hf O O O O O O O O O O O O Hf O O Hf Hf O O O Hf Hf O O Hf O Hf Hf O Hf Hf Hf Hf O O Hf O Hf O O O O O O O O O O Hf O O O O Hf Hf Hf Hf O O O O Hf O Hf O O Hf O O O O O Sc O O O Sc Sc C O O Sc O O O Sc O C O Sc", "tags": "010011110010000101000110111100010010000011101100100010111111000110101101212112222211122112221222111211121121112222121111211121222112122222212111111111111111111111111", "positions_angstrom": [[7.958, 3.794, 7.708], [6.325, 8.918, 10.122], [5.118, 6.359, 5.408], [9.864, 5.05, 6.157], [2.898, 9.747, 9.6], [2.222, 3.536, 12.273], [3.401, 4.044, 11.239], [4.518, 8.393, 12.929], [9.252, 0.925, 7.86], [0.346, 1.408, 5.726], [4.738, 3.194, 11.623], [6.62, 9.999, 7.722], [1.799, 3.466, 8.67], [5.679, 4.941, 7.497], [5.818, 0.955, 5.549], [0.166, 8.029, 12.138], [1.825, 1.175, 6.404], [6.101, 8.593, 13.281], [1.164, 7.209, 6.615], [4.845, 2.131, 6.1], [5.746, 4.946, 5.864], [6.48, 3.469, 9.764], [7.345, 2.317, 12.052], [1.703, 10.051, 6.41], [0.948, 1.372, 10.428], [3.051, 8.76, 10.844], [8.185, 6.524, 12.053], [7.933, 4.992, 12.354], [5.318, 7.782, 7.738], [0.31, 5.913, 7.189], [3.46, 8.271, 6.063], [1.005, 6.758, 17.026], [8.858, 8.914, 8.888], [5.643, 9.071, 8.671], [2.418, 0.716, 10.144], [2.117, 8.838, 8.488], [7.311, 4.863, 5.399], [4.976, 3.59, 5.348], [1.847, 2.175, 7.692], [2.095, 8.552, 6.89], [9.433, 7.497, 9.504], [10.051, 9.469, 12.456], [6.772, 9.923, 12.489], [9.296, 1.217, 6.23], [9.638, 6.902, 12.722], [3.079, 3.84, 9.616], [4.357, 10.012, 8.989], [9.771, 6.56, 8.214], [8.285, 6.834, 10.448], [6.4, 3.652, 8.181], [5.002, 7.804, 6.138], [8.697, 2.614, 5.654], [0.197, 7.759, 10.504], [8.28, 0.032, 5.68], [0.102, 0.154, 9.787], [8.174, 0.322, 10.436], [3.544, 5.554, 11.768], [9.167, 10.46, 9.145], [6.673, 10.295, 10.906], [1.71, 7.7, 12.746], [6.719, 10.214, 6.085], [3.318, 1.574, 5.826], [5.481, 2.404, 7.61], [0.338, 1.556, 11.912], [2.622, 0.347, 14.486], [8.514, 4.124, 6.212], [0.737, 2.837, 9.755], [6.064, 8.851, 5.46], [6.088, 2.548, 11.048], [6.992, 7.372, 12.758], [1.253, 4.799, 7.921], [3.004, 8.71, 12.432], [6.389, 2.056, 21.503], [6.078, 2.008, 18.839], [7.854, 2.054, 22.896], [5.692, 1.015, 10.61], [10.443, 3.783, 19.623], [1.136, 5.557, 21.506], [1.136, 9.061, 21.503], [1.139, 2.06, 21.513], [9.112, 9.07, 21.306], [3.9, 7.31, 23.262], [3.398, 2.661, 17.232], [10.343, 0.356, 19.712], [6.032, 0.802, 16.79], [6.706, 3.802, 23.325], [3.863, 9.071, 21.307], [1.296, 8.703, 16.851], [3.406, 4.006, 14.963], [3.898, 3.808, 23.273], [5.276, 7.305, 21.797], [7.858, 5.554, 22.895], [2.497, 9.043, 18.382], [1.461, 7.309, 23.315], [9.114, 2.058, 21.314], [5.27, 0.307, 21.795], [4.771, 2.634, 15.667], [7.686, 3.253, 19.201], [5.144, 8.539, 17.388], [0.02, 0.31, 21.798], [4.149, 0.921, 14.716], [6.801, 7.41, 16.912], [9.318, 9.154, 19.207], [6.711, 7.305, 23.321], [7.825, 4.206, 17.378], [7.838, 3.583, 13.707], [7.859, 9.058, 22.892], [4.222, 9.075, 19.202], [7.839, 0.637, 18.928], [8.387, 4.597, 15.417], [2.608, 5.557, 22.892], [6.386, 9.056, 21.507], [2.607, 2.058, 22.9], [9.146, 3.809, 23.269], [5.101, 0.333, 19.57], [1.454, 0.307, 23.324], [4.923, 7.268, 19.696], [5.525, 6.433, 15.435], [10.399, 7.455, 19.584], [6.027, 3.269, 17.168], [9.145, 0.306, 23.27], [10.482, 8.29, 15.078], [3.94, 5.803, 16.889], [0.345, 5.593, 18.76], [6.703, 0.307, 23.321], [9.075, 5.771, 17.721], [3.896, 0.31, 23.269], [1.458, 3.811, 23.327], [0.023, 7.31, 21.793], [9.388, 2.089, 19.197], [2.407, 4.246, 16.79], [0.022, 3.806, 21.801], [8.742, 9.705, 15.187], [9.113, 5.56, 21.309], [9.15, 7.311, 23.262], [3.866, 5.555, 21.309], [2.607, 9.062, 22.89], [3.863, 2.062, 21.315], [5.27, 3.803, 21.8], [8.861, 2.219, 17.163], [6.387, 5.553, 21.51], [4.469, 5.427, 19.039], [6.424, 5.786, 17.959], [5.124, 3.691, 19.654], [7.808, 8.74, 17.949], [6.116, 3.165, 14.384], [3.375, 6.673, 14.945], [2.589, 5.35, 13.514], [8.507, 7.487, 15.554], [0.779, 4.805, 14.298], [2.679, 9.644, 15.616], [0.774, 2.842, 13.536], [10.105, 5.743, 15.729], [9.237, 8.539, 15.263], [0.469, 4.27, 16.994], [2.572, 10.15, 13.027], [8.092, 0.364, 16.898], [1.534, 1.47, 14.699], [9.302, 2.204, 13.847], [2.468, 5.104, 18.711], [4.878, 9.892, 15.949], [6.177, 8.919, 14.859], [4.309, 6.308, 15.723], [10.217, 9.656, 17.453], [9.106, 0.7, 12.534]]}, "run_times": ["melt and quench of 2 cells with the learned potential PET-MAD, 64 runs (165 atoms): 2,082 to 5,912 s each on 4 vCPUs (AMD EPYC, Intel Xeon).", "r²SCAN relaxation, 128 runs (165 atoms): 123 to 1,053 s each on 16 vCPUs (AMD EPYC, Intel Xeon).", "HSE06 single point, 4 runs (165 atoms): 531 to 640 s each on 16 vCPUs (AMD EPYC, Intel Xeon)."]}